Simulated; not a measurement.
{"formula": "Ti3Se", "space_group": "I-4", "property": "relaxed structure and formation energy", "method": {"name": "r²SCAN", "program": "dft", "known_error": "On compounds other than oxides and halides in our tests, it missed measured formation enthalpies by 0.06 eV per atom and volumes by 1.6% on average. Its competing phases and elements may have used any of our builds. Put on one zero, their energies agreed within 0.13 meV per atom in nine of ten, but about one magnetic run in fifty ended in another state."}, "notes": ["A learned potential took the relaxation's first steps, and DFT finished it. No distortion of lower symmetry was looked for, except any that an order of spins or orbitals brings, so the crystal may be unstable against one.", "The hull is built from a list of measured and predicted phases of these elements, in the same method. Most of those were relaxed by a learned potential and then loosely by DFT, which in a few left the potential's cell as it was.", "In our tests the cohesive energies of 22 transition metals missed by 0.4 eV per atom on average, and a compound carries its elements' errors in proportion.", "The states at the Fermi level are averaged over about 0.1 eV.", "A label such as Ti1 counts that element's sites, in the structure's order.", "The formation energy is relative to ω-Ti (lower in r²SCAN than its usual form) and trigonal Se."], "structure": {"cell": {"a": 10.165, "c": 5.027}, "sites": [["Ti", "8g", 0.0205, 0.1408, 0.2294], ["Ti", "8g", 0.0827, 0.603, 0.035], ["Ti", "8g", 0.183, 0.7171, 0.4937], ["Se", "8g", 0.0357, 0.2106, 0.7271]], "relaxed_in": "r²SCAN", "before_relaxation": {"source": "a guess, made by putting other elements into a known structure and scaling its cell", "space_group": "I-4", "cell": {"a": 10.297, "c": 5.115}, "sites": [["Ti", "8g", 0.0189, 0.1412, 0.2285], ["Ti", "8g", 0.0824, 0.6028, 0.0389], ["Ti", "8g", 0.1862, 0.7172, 0.4869], ["Se", "8g", 0.0322, 0.2116, 0.727]]}}, "values": {"formation_energy_eV_per_atom": -0.705, "energy_above_hull_meV_per_atom": 0, "cohesive_energy_eV_per_atom": 4.85, "band_gap_eV": 0.0, "states_at_fermi_level_per_eV_per_atom": 0.77, "unenhanced_sommerfeld_coefficient_mJ_per_K2_per_mol_of_atoms": 1.81, "density_g_per_cm3": 5.69, "volume_Å3_per_atom": 16.23, "magnetic_order": "none", "dimensions_of_bonding": 3, "is_polar": false, "nearest_neighbours_Å": {"Ti–Se": 2.56}, "neighbours": {"Ti1": "4 Se at 2.59 to 2.65 Å and 10 Ti at 2.85 to 3.40 Å", "Ti2": "2 Se at 2.57 and 2.73 Å and 12 Ti at 2.69 to 3.44 Å", "Ti3": "3 Se (1 at 2.56, 1 at 2.62 and 1 at 2.76 Å) and 10 Ti at 2.78 to 3.21 Å", "Se": "9 Ti at 2.56 to 2.76 Å"}, "lowest_mixture_of_other_formulas": [{"formula": "Ti45Se16", "space_group": "C2/m", "share_of_atoms": 0.953, "formation_energy_eV_per_atom": -0.739, "structure_is_from": "the Materials Project"}, {"formula": "Ti", "share_of_atoms": 0.047}], "energy_above_that_mixture_meV_per_atom": -1}, "notes_on_the_results": {"notes": ["Through its 4 Se, Ti1 shares edges with 7 Ti, and corners with 18 Ti (Ti–Se–Ti 67 to 148°). Through its 2 Se, Ti2 shares an edge with 1 Ti, and corners with 14 Ti (Ti–Se–Ti 67 to 145°). Through its 3 Se, Ti3 shares edges with 3 Ti, and corners with 18 Ti (Ti–Se–Ti 67 to 139°).", "Another structure of this formula, one built by analogy with a form of Ti₃Si, in space group P4_2/n, lies 2 meV per atom above the crystal, which counts as a tie, and has nearly the same volume.", "No lower state came from starting with parallel or opposed spins. The first, coarse run had moments, which died in the relaxation."]}, "run_times": {"relaxation_and_ground_state": ["The learned potential PET-MAD, first guess at the structure, which DFT may not use (16 atoms): 12 s on 4 vCPUs (AMD EPYC).", "r²SCAN single point, 3 runs (16 atoms): from 24 s (160 k-points, light settings) to 34 s (192 k-points, light settings) on 4 vCPUs (AMD EPYC), summing to 86 s.", "r²SCAN single point, 9 runs: from 14 s (16 atoms, 160 k-points, spin-polarised, light settings) to 2.9 min (32 atoms, 96 k-points, spin-polarised, light settings) on 16 vCPUs, summing to 8.1 min.", "r²SCAN relaxation, 2 runs (16 atoms, 160 k-points, spin-polarised, 7 steps): 52 to 59 s each on 16 vCPUs (AMD EPYC).", "r²SCAN single point with band energies (16 atoms, 160 k-points, bands at 166 k-points): 33 s on 16 vCPUs (AMD EPYC).", "Together these used 2.9 vCPU-hours."]}}